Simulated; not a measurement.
{"formula": "LiCaI3", "space_group": "P2_1/m", "property": "Bader charges", "method": {"name": "r²SCAN+rVV10, with Bader's analysis of the density", "program": "our DFT code", "known_error": "In our tests on over 100 crystals, our DFT code's and VASP's mean charges of an element differed by 0.01 e in the median, and by about 0.3 e at most, in perchlorates, where our DFT code's match a calculation with all the electrons."}, "notes": ["Sites are numbered by element in the order of the structure's list, and are given only where an element's atoms differ by 0.05 e or more.", "A Bader charge is not an oxidation state: in a salt it's usually smaller, and in an alloy it also counts how the atoms share the space.", "Our own script averages the atoms' charges, and gives any maximum of the density on a bond between two like atoms of a non-metal or metalloid to those atoms.", "The values leave out spin–orbit coupling.", "The remaining notes are on the crystal's structure and ground state.", "The gap of a halide in r²SCAN+rVV10 is typically 25 to 35% too narrow, by our tests.", "With spin–orbit coupling a gap in r²SCAN+rVV10 is usually too narrow, so it needn't be nearer the real one than the gap without."], "structure": {"cell": {"a": 7.579, "b": 4.543, "c": 10.767, "beta": 93.02}, "sites": [["Li", "2e", 0.1313, 0.25, 0.415], ["Ca", "2e", 0.4016, 0.25, 0.8315], ["I", "2e", 0.0456, 0.25, 0.6665], ["I", "2e", 0.467, 0.25, 0.337], ["I", "2e", 0.7491, 0.25, 0.002]], "relaxed_in": "r²SCAN+rVV10", "starting_structure": "a calculated one from the Alexandria database"}, "values": {"mean_charges_e": {"Li": 0.89, "Ca": 1.53, "I": -0.81}, "charges_of_unlike_sites_e": {"I1": -0.86, "I2": -0.8, "I3": -0.76}, "mean_basin_volumes_Å3": {"Li": 4.2, "Ca": 14.6, "I": 55.0}}, "ground_state": {"method": "r²SCAN+rVV10", "program": "our DFT code", "energy_above_hull_meV_per_atom": 17, "magnetic_order": "none"}, "run_times": {"this_property": ["Our DFT code, r²SCAN+rVV10 single point with Bader charges (10 atoms, 96 k-points): 52 s on 4 vCPUs (Intel Xeon)."]}}